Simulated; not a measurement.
{"material": "amorphous SiO₂/largely crystalline HfO₂ with an oxide layer of 75% Ba and 25% Ag", "family": "dipole layers between amorphous silica and largely crystalline hafnia", "design": {"dopant": "Ba", "codopant": "Ag", "share": 25}, "added_cations_1e14_per_cm2": {"Ag": 1.81, "Ba": 5.44}, "method": "Learned potentials made this structure. NEP89 quenched the two films, and PET-MAD relaxed them, and then, with every mass set to 25 u, melted the middle of the stack at 5000 K, held it at 3200 K for 4.5 ps, cooled it to 1400 K in 9 ps and then to 100 K, and relaxed it. r²SCAN at 500 eV (PAW, Γ point, dipole correction) then relaxed it for up to 12 steps, towards 0.12 eV/Å. Atoms tagged 0 stayed where the potentials put them, and those tagged 2 moved as one body. The undoped stacks' and crystalline oxides' values were calculated beforehand in the DFT code, with the same PAW files. A threshold shift is the vacuum step of a blank, which is the same stack with a layer of HfO₂, less this stack's.", "check_against_measurements": "This method missed its check: for six elements, differences between mean shifts were 0.32 V off, where 0.25 was allowed and predicting no change gives 0.44. That supports a large change's direction, and not its size. The other quantities are unchecked. No measured shift was compared for Ag. No measured shift was compared for Ba.", "limits": "There is no silicon channel, gate metal or fixed charge, and the layer was put at the interface by hand. The potentials have no explicit long-range electrostatics. PET-MAD's energies favour large dipoles more than r²SCAN's do, so it probably exaggerates differences between layers. The slab's free faces can set its gap. The melt's height is fixed by an assumed volume for each oxide, which the added thickness mostly repeats.", "note": "This is one small glass. Its step scatters from glass to glass by 0.6 to 1.2 V, depending on the layer, so only the mean of many is a prediction. A state's shares are as the DFT code divides it among the atoms, and another division would give other shares.", "zero_of_the_shifts": "The blank only adds HfO₂ to HfO₂, which should shift nothing, yet its vacuum step lies 0.26 ± 0.05 V from that of the stack with no layer, for an unknown cause. So the zero of these shifts is unsure by about that much, and those from the blank were mostly more negative than the measured ones.", "threshold_shift_of_all_cells_V": {"mean": -1.365, "standard_error": 0.095, "cells": 126, "mean_from_the_stack_with_no_layer": -1.102}, "r2SCAN": {"vacuum_step_hafnia_less_silica_eV": -0.786, "slab_gap_eV": 3.14, "highest_filled_state_shares": {"Si": 0.02, "O": 0.48, "Hf": 0.01, "Ag": 0.49, "Ba": 0.01}, "lowest_empty_state_shares": {"Si": 0.03, "O": 0.47, "Hf": 0.04, "Ag": 0.37, "Ba": 0.1}, "threshold_shift_V": -0.758, "largest_force_left_eV_per_angstrom": 0.621, "dopants": {"Ag": {"effective_coordination_number": 2.85, "oxygen_bond_angstrom": 2.311, "share_of_its_oxygens_on_Si": 0.67, "share_of_its_oxygens_on_Hf": 0.5}, "Ba": {"effective_coordination_number": 4.88, "oxygen_bond_angstrom": 2.634, "share_of_its_oxygens_on_Si": 0.57, "share_of_its_oxygens_on_Hf": 0.52}}, "Si_O_Si_bridges": 43, "oxygens_on_one_Si": 10, "O_O_bonds": 0}, "structure_from_the_learned_potentials": {"cell_angstrom": [10.5, 10.5, 29.0], "elements": "Si O Si Si Si O O O O Si O O Si O O O O O Si O O Si O O Si Si O Si O Si O O O O Si O O Si O Si O O O Si Si O Si Si Si O Si O O O Si O O O O O O O O Si O O O O O Si O O Hf O Hf O O O O O O Hf O O O Hf Hf O Hf O O Hf Hf Hf O O Hf O Hf O O Hf Hf Hf O Hf O O O Hf O O Hf Hf Hf O O O O O O Hf O O Hf O O O O O O O O O O Hf O O Hf Hf O O O O O Ag O Ba O Ag Ba O Ba Ba Ba Ba O O O", "tags": "000010011100010000011100110110011101101110000110110000111001101111001000221212122212212122222111211121122122221122122121122111222221111112111111111111111111111", "positions_angstrom": [[8.664, 9.329, 6.073], [10.185, 8.838, 6.013], [7.684, 6.596, 5.927], [7.259, 2.282, 8.352], [7.859, 8.464, 11.479], [2.057, 10.131, 5.994], [5.978, 1.662, 7.559], [2.92, 4.867, 11.697], [5.212, 4.94, 13.221], [2.736, 2.35, 8.941], [9.453, 3.037, 5.08], [3.985, 9.291, 7.47], [4.941, 5.082, 6.1], [10.051, 10.295, 9.296], [10.035, 4.465, 7.329], [1.264, 8.725, 8.058], [8.048, 9.364, 7.594], [1.68, 3.224, 8.126], [7.469, 8.053, 8.393], [3.445, 8.936, 12.296], [3.445, 7.683, 9.697], [0.378, 3.151, 16.577], [6.226, 5.941, 5.583], [8.746, 0.332, 5.463], [5.23, 4.315, 9.04], [4.497, 4.315, 11.918], [8.416, 2.32, 7.237], [9.059, 0.571, 10.318], [4.13, 3.131, 9.114], [5.539, 1.998, 6.013], [4.389, 0.881, 5.742], [0.736, 6.181, 12.216], [0.266, 8.135, 10.611], [7.824, 1.369, 9.598], [3.386, 0.126, 6.784], [2.044, 2.07, 10.368], [0.801, 5.022, 9.816], [2.026, 5.938, 5.947], [8.364, 10.051, 11.389], [3.304, 9.007, 10.739], [6.75, 3.707, 8.899], [6.88, 1.986, 5.09], [7.811, 8.13, 5.325], [4.512, 8.522, 8.771], [0.859, 4.606, 8.243], [9.981, 1.583, 11.157], [0.98, 2.077, 11.595], [1.22, 8.806, 6.437], [1.332, 4.958, 11.365], [5.193, 4.953, 10.528], [9.922, 4.499, 5.7], [8.8, 5.603, 5.304], [1.813, 5.718, 7.548], [5.887, 7.891, 8.252], [0.025, 7.635, 12.164], [0.632, 3.637, 12.003], [6.518, 8.49, 12.295], [4.932, 5.23, 7.703], [3.539, 5.602, 5.481], [2.029, 9.885, 10.255], [1.578, 1.391, 12.885], [0.9, 5.006, 5.184], [4.668, 9.676, 9.989], [0.755, 9.223, 9.51], [7.867, 7.998, 9.925], [8.882, 7.449, 12.252], [4.967, 3.49, 5.789], [1.839, 7.519, 5.694], [0.362, 8.463, 13.471], [8.409, 1.913, 5.666], [7.998, 6.759, 7.541], [3.024, 1.074, 8.027], [6.256, 5.366, 22.394], [7.368, 3.616, 22.104], [4.75, 0.315, 19.803], [10.09, 0.114, 21.906], [6.662, 8.826, 16.359], [7.699, 1.867, 23.918], [0.907, 3.486, 18.133], [4.89, 1.864, 23.87], [10.088, 3.609, 21.902], [3.592, 0.113, 23.493], [8.843, 2.176, 19.417], [2.12, 0.113, 22.101], [7.37, 0.118, 22.105], [1.874, 9.017, 18.562], [1.005, 1.863, 22.383], [6.2, 5.353, 20.302], [1.006, 8.863, 22.386], [2.448, 8.864, 23.916], [2.447, 1.866, 23.909], [8.844, 3.614, 23.491], [1.006, 5.362, 22.384], [9.638, 0.269, 19.729], [8.697, 8.936, 19.924], [9.282, 2.783, 16.638], [6.257, 8.868, 22.392], [0.465, 0.086, 18.28], [9.961, 7.17, 19.615], [8.255, 0.118, 18.05], [4.84, 0.116, 21.91], [4.774, 6.871, 19.819], [10.201, 3.7, 19.813], [8.844, 0.116, 23.493], [7.701, 5.365, 23.92], [2.02, 1.501, 18.356], [10.142, 1.864, 23.863], [4.891, 5.365, 23.869], [2.119, 7.113, 22.102], [6.254, 1.867, 22.393], [5.632, 10.479, 18.061], [5.991, 7.037, 18.255], [3.593, 7.113, 23.494], [3.59, 3.613, 23.493], [7.15, 8.91, 18.426], [10.087, 7.112, 21.902], [4.89, 8.863, 23.866], [3.382, 7.817, 18.84], [2.447, 5.363, 23.915], [6.79, 2.115, 15.772], [6.008, 1.829, 20.313], [8.846, 7.114, 23.494], [7.7, 8.87, 23.92], [3.833, 2.24, 18.907], [5.126, 3.638, 19.712], [6.539, 3.645, 18.208], [4.839, 7.114, 21.909], [10.142, 5.362, 23.859], [4.839, 3.614, 21.911], [2.119, 3.615, 22.098], [10.142, 8.859, 23.862], [7.704, 5.563, 16.053], [0.768, 8.758, 20.269], [5.825, 8.919, 20.164], [3.868, 5.138, 19.226], [4.728, 9.59, 16.352], [0.698, 5.463, 20.282], [7.368, 7.117, 22.11], [7.628, 1.979, 17.52], [7.378, 5.597, 17.971], [2.823, 0.003, 19.68], [8.513, 7.375, 18.019], [8.942, 5.175, 19.181], [2.869, 10.329, 17.188], [3.674, 7.99, 15.888], [2.078, 3.234, 14.149], [0.834, 1.875, 20.204], [1.938, 10.12, 14.532], [0.676, 4.379, 15.587], [4.87, 2.388, 14.538], [5.522, 0.4, 12.172], [4.591, 0.069, 14.683], [8.874, 7.794, 15.448], [4.84, 7.297, 13.723], [8.013, 3.816, 14.39], [2.485, 5.837, 17.157], [0.659, 7.47, 17.985], [1.394, 1.895, 16.344], [4.562, 2.724, 12.147]]}, "structure_after_r2SCAN": {"cell_angstrom": [10.5, 10.5, 29.0], "elements": "Si O Si Si Si O O O O Si O O Si O O O O O Si O O Si O O Si Si O Si O Si O O O O Si O O Si O Si O O O Si Si O Si Si Si O Si O O O Si O O O O O O O O Si O O O O O Si O O Hf O Hf O O O O O O Hf O O O Hf Hf O Hf O O Hf Hf Hf O O Hf O Hf O O Hf Hf Hf O Hf O O O Hf O O Hf Hf Hf O O O O O O Hf O O Hf O O O O O O O O O O Hf O O Hf Hf O O O O O Ag O Ba O Ag Ba O Ba Ba Ba Ba O O O", "tags": "000010011100010000011100110110011101101110000110110000111001101111001000221212122212212122222111211121122122221122122121122111222221111112111111111111111111111", "positions_angstrom": [[8.664, 9.329, 6.073], [10.185, 8.838, 6.013], [7.684, 6.596, 5.927], [7.259, 2.282, 8.352], [7.886, 8.718, 11.428], [2.057, 10.131, 5.994], [5.978, 1.662, 7.559], [2.81, 5.252, 11.38], [4.896, 5.477, 13.128], [2.748, 2.359, 8.943], [9.453, 3.037, 5.08], [3.985, 9.291, 7.47], [4.941, 5.082, 6.1], [10.197, 10.408, 9.259], [10.035, 4.465, 7.329], [1.264, 8.725, 8.058], [8.048, 9.364, 7.594], [1.68, 3.224, 8.126], [7.469, 8.053, 8.393], [3.679, 8.831, 12.332], [3.501, 7.649, 9.702], [0.921, 4.034, 16.153], [6.226, 5.941, 5.583], [8.746, 0.332, 5.463], [5.232, 4.348, 9.046], [4.318, 4.74, 11.83], [8.416, 2.32, 7.237], [9.17, 0.702, 10.226], [4.142, 3.149, 9.128], [5.539, 1.998, 6.013], [4.389, 0.881, 5.742], [0.38, 6.129, 12.139], [0.168, 8.089, 10.463], [7.807, 1.332, 9.554], [3.386, 0.126, 6.784], [2.114, 2.052, 10.389], [0.612, 4.998, 9.78], [2.026, 5.938, 5.947], [8.616, 10.198, 11.37], [3.423, 8.929, 10.802], [6.743, 3.695, 8.928], [6.88, 1.986, 5.09], [7.811, 8.13, 5.325], [4.512, 8.522, 8.771], [0.859, 4.606, 8.243], [9.967, 1.923, 10.895], [0.968, 2.129, 11.561], [1.22, 8.806, 6.437], [1.228, 5.047, 11.291], [5.21, 5.11, 10.462], [9.922, 4.499, 5.7], [8.8, 5.603, 5.304], [1.813, 5.718, 7.548], [5.887, 7.891, 8.252], [-0.027, 7.692, 12.034], [0.802, 3.691, 12.054], [6.521, 8.92, 12.151], [4.932, 5.23, 7.703], [3.539, 5.602, 5.481], [2.069, 9.754, 10.375], [1.283, 1.289, 12.843], [0.9, 5.006, 5.184], [4.679, 9.688, 9.956], [0.807, 9.234, 9.512], [7.875, 8.111, 9.925], [8.827, 7.69, 12.299], [4.967, 3.49, 5.789], [1.839, 7.519, 5.694], [0.59, 8.538, 13.205], [8.409, 1.913, 5.666], [7.998, 6.759, 7.541], [3.024, 1.074, 8.027], [6.755, 6.242, 21.892], [7.867, 4.492, 21.602], [5.25, 1.194, 19.314], [10.588, 0.99, 21.404], [7.132, 9.659, 15.907], [8.198, 2.743, 23.416], [1.503, 4.332, 17.696], [5.389, 2.739, 23.368], [10.587, 4.485, 21.4], [4.091, 0.989, 22.991], [9.362, 2.997, 18.971], [2.619, 0.988, 21.599], [7.869, 0.994, 21.602], [2.365, 9.867, 18.061], [1.504, 2.739, 21.881], [6.724, 6.206, 19.78], [1.505, 9.739, 21.884], [2.947, 9.74, 23.414], [2.946, 2.742, 23.407], [9.343, 4.489, 22.989], [1.505, 6.238, 21.882], [10.159, 1.086, 19.243], [9.167, 9.779, 19.477], [9.871, 3.548, 16.28], [6.756, 9.743, 21.89], [0.973, 0.961, 17.772], [10.441, 8.018, 19.13], [8.783, 0.91, 17.58], [5.339, 0.992, 21.408], [5.248, 7.701, 19.319], [10.704, 4.539, 19.323], [9.342, 0.992, 22.991], [8.2, 6.24, 23.418], [2.544, 2.345, 17.892], [10.641, 2.74, 23.36], [5.39, 6.241, 23.367], [2.617, 7.989, 21.6], [6.753, 2.742, 21.891], [6.155, 11.384, 17.568], [6.431, 7.873, 17.738], [4.092, 7.988, 22.992], [4.089, 4.489, 22.991], [7.614, 9.76, 17.985], [10.586, 7.988, 21.4], [5.389, 9.739, 23.364], [3.771, 8.582, 18.438], [2.946, 6.239, 23.413], [7.51, 2.885, 15.258], [6.532, 2.69, 19.82], [9.345, 7.99, 22.992], [8.199, 9.746, 23.418], [4.358, 3.07, 18.43], [5.648, 4.48, 19.216], [7.027, 4.464, 17.691], [5.338, 7.99, 21.407], [10.641, 6.238, 23.357], [5.338, 4.49, 21.408], [2.618, 4.491, 21.596], [10.641, 9.735, 23.36], [8.072, 6.433, 15.556], [1.226, 9.647, 19.754], [6.289, 9.779, 19.661], [4.372, 5.951, 18.749], [5.215, 10.452, 15.89], [1.182, 6.341, 19.769], [7.867, 7.993, 21.607], [8.165, 2.781, 17.069], [7.834, 6.415, 17.497], [3.33, 0.844, 19.184], [8.943, 8.186, 17.63], [9.465, 5.966, 18.617], [3.354, 11.131, 16.704], [4.259, 8.741, 15.577], [3.028, 2.83, 13.931], [1.364, 2.728, 19.715], [2.374, 10.055, 14.166], [1.004, 5.283, 15.193], [5.708, 3.442, 14.262], [5.64, 0.885, 11.849], [4.955, 0.847, 14.214], [9.411, 8.719, 15.196], [5.803, 7.494, 14.037], [9.151, 4.637, 13.977], [2.901, 6.608, 16.736], [1.089, 8.372, 17.439], [1.988, 2.838, 15.853], [4.343, 3.148, 12.104]]}, "run_times": ["melt and quench of 2 cells with the learned potential PET-MAD, 64 runs (159 atoms): 2,078 to 5,082 s each on 4 vCPUs (AMD EPYC, Intel Xeon).", "r²SCAN relaxation, 126 runs (159 atoms): 127 to 819 s each on 16 vCPUs (AMD EPYC, Intel Xeon).", "HSE06 single point, 4 runs (159 atoms): 568 to 1,014 s each on 16 vCPUs (AMD EPYC, Intel Xeon)."]}